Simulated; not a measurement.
{"formula": "RbO2H2F", "space_group": "P-42_1m", "property": "phonon spectrum", "method": {"name": "harmonic phonons by finite displacements in r²SCAN", "program": "The DFT code for the forces and phonopy 4.13 for the interpolation, with our own scripts for the force constants and sums", "known_error": "In our tests of r²SCAN on insulators without moments, the highest optical frequency at Γ, without any longitudinal shift, was typically 1.3% from the measured one (91 crystals) and the entropy at 298 K 1.2% (62), with nine in ten within about 6 and 4%, but one soft polar mode was 30% too low."}, "notes": ["The force constants are from frozen waves at 6 distinct wavevectors, on a superlattice that is at least 8 Å across.", "The LO–TO splitting is from Born charges and ε∞ found by perturbation theory with r²SCAN.", "On a superlattice under 10 Å across the displacements may be off by 5% or more, since it has few of the long waves on which they rest.", "The sums over the modes are given whether or not the crystal survives to each temperature, and leave out anharmonicity and thermal expansion.", "An instability between the calculated wavevectors could be missed, as could a weak one to a uniform strain.", "The Debye temperature is that of a Debye spectrum with the same mean frequency, and can lie far from the usual one, which rests on the sound waves.", "The dispersion's lines are in the reciprocal axes of the conventional cell, and run from Γ up to the wave that doubles the primitive cell. A point with * is interpolated, which is least sure for the lowest branches, and can make a real mode imaginary. At ζ = 0 the longitudinal modes have their shift for that direction. On a superlattice under 10 Å across, a low mode with * can be off by half or more, as one was in our test of HfVGe. Only the lowest and the highest modes are listed, and … stands for the rest.", "The remaining notes are on the crystal's structure and ground state.", "The gap in r²SCAN is typically 20 to 30% too narrow, by our tests."], "structure": {"cell": {"a": 12.062, "c": 4.346}, "sites": [["Rb", "2a", 0, 0, 0], ["Rb", "2c", 0, 0.5, 0.2679], ["Rb", "4e", 0.2355, 0.7355, 0.2547], ["O", "8f", 0.0022, 0.2122, 0.3599], ["O", "8f", 0.0083, 0.2179, 0.6937], ["H", "8f", 0.038, 0.7147, 0.7361], ["H", "8f", 0.0682, 0.2585, 0.3007], ["F", "4e", 0.1124, 0.6124, 0.7782], ["F", "4e", 0.3344, 0.8344, 0.7615]], "relaxed_in": "r²SCAN", "starting_structure": "a measured one from the Crystallography Open Database"}, "values": {"has_imaginary_modes": false, "highest_frequency_cm-1": 3162, "optical_frequencies_at_gamma_cm-1": [35, 35, 38, 38, 42, 43, 44, 46, 46, 47, 51, 51, 52, 54, 55, 55, 56, 63, 63, 63, 75, 78, 81, 81, 86, 86, 86, 88, 93, 93, 94, 105, 105, 107, 109, 109, 116, 116, 119, 119, 120, 129, 131, 131, 136, 138, 138, 139, 145, 173, 173, 177, 177, 181, 181, 183, 183, 192, 193, 193, 193, 193, 195, 195, 197, 214, 214, 214, 214, 293, 293, 295, 299, 306, 306, 310, 319, 332, 334, 392, 392, 404, 404, 413, 452, 861, 871, 871, 873, 886, 886, 886, 888, 944, 944, 944, 945, 945, 945, 945, 946, 981, 984, 984, 987, 987, 997, 997, 1002, 1523, 1524, 1526, 1526, 1530, 1530, 1534, 1535, 1552, 1554, 1558, 1558, 1563, 1563, 1564, 1566, 2869, 2872, 2926, 2926, 2984, 2984, 3005, 3070, 3085, 3094, 3096, 3096, 3127, 3127, 3146, 3162], "frequencies_at_zone_boundary_cm-1": {"X": [22, 22, 27, 27, 39, 39, 41, 41, 43, 43, 46, 46, 48, 48, 50, 50, 51, 51, 57, 57, 66, 66, 70, 70, 73, 73, 80, 80, 84, 84, 97, 97, 98, 98, 100, 100, 107, 107, 113, 113, 119, 119, 124, 124, 131, 131, 135, 135, 138, 138, 148, 148, 175, 175, 180, 180, 181, 181, 185, 185, 193, 193, 193, 193, 195, 195, 195, 195, 214, 214, 215, 215, 292, 292, 297, 297, 306, 306, 316, 316, 333, 333, 394, 394, 406, 406, 444, 444, 864, 864, 879, 879, 885, 885, 889, 889, 944, 944, 945, 945, 945, 945, 946, 946, 982, 982, 986, 986, 996, 996, 1001, 1001, 1524, 1524, 1526, 1526, 1530, 1530, 1535, 1535, 1553, 1553, 1558, 1558, 1563, 1563, 1565, 1565, 2870, 2870, 2939, 2939, 2993, 2993, 3055, 3055, 3084, 3084, 3099, 3099, 3134, 3134, 3155, 3155], "M": [26, 26, 28, 28, 31, 31, 31, 31, 48, 48, 48, 48, 49, 49, 51, 51, 59, 59, 64, 64, 65, 65, 68, 68, 71, 71, 75, 75, 86, 86, 92, 92, 96, 96, 99, 99, 112, 112, 115, 115, 118, 118, 122, 122, 133, 133, 135, 135, 138, 138, 150, 150, 174, 174, 180, 180, 181, 181, 184, 184, 193, 193, 194, 194, 195, 195, 195, 195, 214, 214, 215, 215, 292, 292, 297, 297, 306, 306, 316, 316, 333, 333, 384, 384, 425, 425, 433, 433, 866, 866, 879, 879, 881, 881, 892, 892, 944, 944, 945, 945, 945, 945, 945, 945, 977, 977, 989, 989, 997, 997, 999, 999, 1524, 1524, 1526, 1526, 1530, 1530, 1535, 1535, 1553, 1553, 1558, 1558, 1563, 1563, 1565, 1565, 2870, 2870, 2928, 2928, 3020, 3020, 3030, 3030, 3086, 3086, 3096, 3096, 3142, 3142, 3154, 3154], "R": [43, 43, 50, 50, 56, 56, 57, 57, 66, 66, 68, 68, 70, 70, 73, 73, 77, 77, 79, 79, 82, 82, 85, 85, 85, 85, 93, 93, 99, 99, 101, 101, 105, 105, 108, 108, 109, 109, 113, 113, 115, 115, 120, 120, 123, 123, 124, 124, 130, 130, 135, 135, 167, 167, 168, 168, 180, 180, 185, 185, 195, 195, 197, 197, 200, 200, 210, 210, 228, 228, 233, 233, 292, 292, 295, 295, 305, 305, 306, 306, 345, 345, 358, 358, 370, 370, 380, 380, 872, 872, 879, 879, 884, 884, 890, 890, 944, 944, 945, 945, 945, 945, 946, 946, 964, 964, 971, 971, 975, 975, 982, 982, 1537, 1537, 1540, 1540, 1547, 1547, 1549, 1549, 1553, 1553, 1554, 1554, 1563, 1563, 1563, 1563, 2869, 2869, 2899, 2899, 2948, 2948, 2989, 2989, 3073, 3073, 3091, 3091, 3122, 3122, 3134, 3134], "A": [44, 44, 51, 51, 55, 55, 58, 58, 64, 64, 70, 70, 71, 71, 71, 71, 75, 75, 75, 75, 84, 84, 84, 84, 89, 89, 94, 94, 99, 99, 100, 100, 104, 104, 107, 107, 112, 112, 112, 112, 116, 116, 121, 121, 122, 122, 124, 124, 131, 131, 135, 135, 167, 167, 168, 168, 181, 181, 183, 183, 196, 196, 198, 198, 199, 199, 210, 210, 228, 228, 233, 233, 292, 292, 295, 295, 305, 305, 306, 306, 345, 345, 357, 357, 372, 372, 378, 378, 872, 872, 878, 878, 886, 886, 890, 890, 944, 944, 945, 945, 945, 945, 946, 946, 964, 964, 970, 970, 978, 978, 980, 980, 1538, 1538, 1539, 1539, 1548, 1548, 1548, 1548, 1553, 1553, 1554, 1554, 1563, 1563, 1563, 1563, 2869, 2869, 2899, 2899, 2950, 2950, 2988, 2988, 3073, 3073, 3091, 3091, 3124, 3124, 3133, 3133], "Z": [45, 45, 47, 54, 54, 55, 57, 57, 61, 67, 67, 68, 68, 70, 73, 73, 77, 77, 80, 81, 81, 83, 83, 84, 87, 90, 92, 92, 94, 100, 100, 100, 103, 106, 106, 110, 110, 111, 112, 114, 114, 116, 116, 121, 124, 124, 124, 129, 129, 129, 131, 138, 167, 167, 167, 168, 177, 184, 184, 184, 195, 195, 195, 200, 200, 203, 207, 210, 228, 228, 229, 238, 293, 293, 294, 294, 304, 306, 306, 307, 343, 346, 358, 358, 371, 371, 374, 384, 871, 874, 874, 880, 884, 887, 887, 892, 944, 945, 945, 945, 945, 945, 946, 946, 963, 968, 968, 972, 976, 977, 977, 985, 1537, 1538, 1538, 1542, 1546, 1547, 1547, 1549, 1553, 1553, 1553, 1556, 1563, 1563, 1563, 1563, 2869, 2870, 2899, 2899, 2948, 2948, 2981, 2998, 3071, 3075, 3091, 3091, 3123, 3123, 3128, 3138]}, "dispersion_cm-1": {"(ζ, 0, 0)": {"ζ = 0": [0, 0, 0, 35, 35, 38, 38, 42, 43, 44, 46, 47, 47, 51, 51, 52, 54, 55, 55, "…", 3098, 3127, 3135, 3146, 3162], "ζ = 1/4*": [12, 14, 24, 31, 36, 38, 39, 39, 42, 44, 47, 47, 48, 49, 50, "…", 3099, 3130, 3135, 3149, 3161], "ζ = 1/2": [22, 22, 27, 27, 39, 39, 41, 41, 43, 43, 46, 46, 48, 48, 50, 50, 51, 51, 57, 57, 66, 66, 70, 70, 73, 73, 80, 80, 84, 84, "…", 3055, 3055, 3084, 3084, 3099, 3099, 3134, 3134, 3155, 3155]}, "(ζ, ζ, 0)": {"ζ = 0": [0, 0, 0, 35, 35, 38, 38, 42, 43, 44, 46, 47, 47, 51, 51, 52, 54, 55, 55, "…", 3098, 3127, 3135, 3146, 3162], "ζ = 1/4*": [12, 17, 32, 32, 35, 35, 36, 39, 41, 44, 46, 48, 48, 49, 51, "…", 3099, 3135, 3138, 3150, 3159], "ζ = 1/2": [26, 26, 28, 28, 31, 31, 31, 31, 48, 48, 48, 48, 49, 49, 51, 51, 59, 59, 64, 64, 65, 65, 68, 68, 71, 71, 75, 75, 86, 86, 92, 92, "…", 3030, 3030, 3086, 3086, 3096, 3096, 3142, 3142, 3154, 3154]}, "(0, 0, ζ)": {"ζ = 0": [0, 0, 0, 35, 35, 38, 38, 42, 43, 44, 46, 46, 47, 51, 51, 52, 55, 55, 56, 57, 63, "…", 3096, 3096, 3106, 3127, 3127, 3149, 3162], "ζ = 1/4*": [30, 30, 45, 46, 46, 51, 51, 52, 54, 59, 60, 60, 61, 63, 65, 69, 69, 69, 69, 72, "…", 3089, 3094, 3094, 3125, 3125, 3134, 3150], "ζ = 1/2": [45, 45, 47, 54, 54, 55, 57, 57, 61, 67, 67, 68, 68, 70, 73, 73, 77, 77, 80, 81, 81, 83, 83, 84, "…", 3075, 3091, 3091, 3123, 3123, 3128, 3138]}}, "density_of_states": {"bin_width_cm-1": 200, "percent_of_modes": [46, 14, 1, 0, 17, 0, 0, 11, 0, 0, 0, 0, 0, 0, 5, 7]}, "mean_frequency_cm-1": 760, "mean_frequency_by_element_cm-1": {"Rb": 78, "O": 402, "H": 1741, "F": 198}, "debye_temperature_of_the_mean_frequency_K": 1458, "widest_gap_cm-1": 1302, "branch_groups": [{"branches": 52, "range_cm-1": [0, 155], "kinetic_energy_percent": {"Rb": 44, "O": 35, "F": 19}}, {"branches": 20, "range_cm-1": [167, 238], "kinetic_energy_percent": {"O": 46, "F": 46}}, {"branches": 8, "range_cm-1": [292, 319], "kinetic_energy_percent": {"O": 86}}, {"branches": 2, "range_cm-1": [332, 346], "kinetic_energy_percent": {"F": 54, "O": 41}}, {"branches": 6, "range_cm-1": [357, 452], "kinetic_energy_percent": {"F": 56, "O": 39}}, {"branches": 8, "range_cm-1": [861, 892], "kinetic_energy_percent": {"H": 97}}, {"branches": 8, "range_cm-1": [944, 946], "kinetic_energy_percent": {"O": 99}}, {"branches": 8, "range_cm-1": [963, 1002], "kinetic_energy_percent": {"H": 97}}, {"branches": 16, "range_cm-1": [1523, 1566], "kinetic_energy_percent": {"H": 94}}, {"branches": 2, "range_cm-1": [2868, 2872], "kinetic_energy_percent": {"H": 93}}, {"branches": 10, "range_cm-1": [2899, 3106], "kinetic_energy_percent": {"H": 93}}, {"branches": 4, "range_cm-1": [3122, 3162], "kinetic_energy_percent": {"H": 94}}], "zero_point_energy_meV_per_atom": 141.4, "vibrational_free_energy_meV_per_atom": {"50 K": 141, "100 K": 137, "200 K": 123, "298 K": 102, "600 K": 8, "1000 K": -161}, "vibrational_entropy_J_per_K_mol_atoms": {"50 K": 3.7, "100 K": 9.4, "200 K": 17.7, "298 K": 23.5, "600 K": 35.4, "1000 K": 45.7}, "isochoric_heat_capacity_J_per_K_mol_atoms": {"50 K": 6.0, "100 K": 10.3, "200 K": 13.6, "298 K": 15.3, "600 K": 18.9, "1000 K": 21.3}, "isochoric_specific_heat_at_298_K_J_per_g_K": 0.665, "mean_on_site_force_constant_N_per_m": {"Rb": 38, "O": 412, "H": 231, "F": 62}, "rms_displacement_along_one_axis_at_298_K_Å": {"Rb": 0.162, "O": 0.188, "H": 0.195, "F": 0.18}, "rms_displacement_along_one_axis_at_0_K_Å": {"Rb": 0.056, "O": 0.083, "H": 0.128, "F": 0.08}, "rms_displacement_by_axis_at_298_K_Å": {"Rb": {"c": 0.162, "perpendicular to c": 0.162}, "O": {"c": 0.194, "perpendicular to c": 0.185}, "H": {"c": 0.191, "perpendicular to c": 0.197}, "F": {"c": 0.169, "perpendicular to c": 0.185}}}, "ground_state": {"method": "r²SCAN", "program": "dft", "energy_above_hull_meV_per_atom": 146, "magnetic_order": "none"}, "notes_on_the_results": {"notes": ["The optical frequencies at Γ are without the shift of the longitudinal modes, which takes none above the highest.", "The zone's boundary is listed only where a wave doubles the cell. The softest mode there has 61% of its kinetic energy on Rb, 24% on O and 13% on F, and moves the atoms mostly along c."]}, "run_times": {"this_property": ["r²SCAN single point (48 atoms, 24 k-points): 33 s on 4 vCPUs (Intel Xeon).", "r²SCAN single point, 172 runs: from 8 s (48 atoms, 24 k-points) to 44 s (96 atoms, 12 k-points) on 16 vCPUs, summing to 69 min.", "r²SCAN DFPT permittivity and Born charges with their ground state (48 atoms, 16 k-points, further k-points of its own for the field's response): 21 s on 16 vCPUs (Intel Xeon).", "phonopy, phonon spectrum and thermal properties from given force constants (48 atoms): 6 s on 4 vCPUs (AMD EPYC).", "phonopy, phonon density of states from given force constants (48 atoms): 3 s on 4 vCPUs (AMD EPYC).", "phonopy, phonon dispersion from given force constants (48 atoms): 2 s on 4 vCPUs (AMD EPYC).", "Together these used 19 vCPU-hours."]}}